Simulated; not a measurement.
{"formula": "FrAu3S2", "space_group": "P-3m1", "property": "refractive index and optical absorption", "method": {"name": "r²SCAN with spin–orbit coupling, by independent particles, with the shift that would give HSE06's gap without the coupling, and without excitons, local fields or phonons", "program": "dft", "known_error": "In our tests it missed 15 measured gaps of compounds of Tl, Pb or Bi by 0.4 eV on average, mostly too low, and eight refractive indices were 4% too high."}, "notes": ["Each transition is smeared by 0.1 eV, which limits how well an onset is placed.", "The onsets share the error of HSE06's gap. In our tests on 150 semiconductors to which it gave 1 to 4 eV, HSE06 missed the measured gap by 0.3 eV on average, and was up to about 1 eV too narrow in ionic ones.", "The remaining notes are on the crystal's structure and ground state.", "Nearly all the compounds of Fr from which the hull is built are copies of like elements' compounds, so a missing competing phase is likelier than usual.", "The gap in r²SCAN+rVV10 is typically 20 to 30% too narrow, by our tests.", "With spin–orbit coupling a gap in r²SCAN+rVV10 is usually too narrow, so it needn't be nearer the real one than the gap without."], "values": {"refractive_index_at_long_wavelengths": 2.44, "electronic_permittivity": 5.97, "refractive_index_at_589_nm": 2.65, "refractive_index_at_589_nm_by_polarisation": {"across c": 2.76, "along c": 2.4}, "birefringence_at_long_wavelengths": 0.244, "birefringence_at_589_nm": 0.357, "abbe_number": null, "onset_of_direct_absorption_at_1_per_μm_eV": 2.6, "onset_above_band_gap_eV": 0.06, "onset_of_direct_absorption_at_10_per_μm_eV": 3.16, "direct_absorption_at_589_nm_per_μm": 0, "efficiency_of_an_ideal_solar_cell_0.5_μm_thick_by_direct_absorption_percent": 10.3}, "structure": {"cell": {"a": 6.307, "c": 4.964}, "sites": [["Fr", "1a", 0, 0, 0], ["Au", "3f", 0.5, 0, 0.5], ["S", "2d", "1/3", "2/3", 0.2083]], "relaxed_in": "r²SCAN+rVV10", "starting_structure": "a guess, made by putting other elements into another crystal's structure, with its cell estimated from like compounds, by learned potentials and a fit to DFT's volumes"}, "ground_state": {"method": "r²SCAN+rVV10", "program": "dft", "energy_above_hull_meV_per_atom": 0, "magnetic_order": "none"}, "notes_on_the_results": {"notes": ["Every transition is moved up by 0.47 eV, which without the coupling would make the least direct gap 2.83 eV, as in HSE06. The coupling narrows r²SCAN's least direct gap by 0.28 eV, to 2.08 eV, which the shift makes 2.55 eV. It narrows r²SCAN's band gap by 0.17 eV, and the same change turns the 2.70 eV in HSE06 into 2.54 eV.", "Some polarisation reaches 1 per μm at 2.57 eV, and at 2.78 eV all of them do, a spread of 0.21 eV. By axis, it is first reached at 2.57 eV across c and 2.78 eV along c.", "Up to 10 eV, the mean ε₂, smoothed by 0.1 eV, has peaks of 5.9 at 3.6 eV, 8.1 at 5.7 eV and 4.3 at 8.9 eV.", "The mean index rises by 0.2442 from 656 to 486 nm, for an Abbe number of 6.8, which doesn't count, since the crystal absorbs at or near those wavelengths.", "Sunlight (AM1.5G) offers 5.8 mA/cm² above the band gap of 2.54 eV, of which a film 500 nm thick on a mirror, with no reflection at its front, absorbs 5.0. With only the radiative loss of a perfect absorber with that gap, a film's efficiency would be 10.3%.", "Without the coupling, by the same functional and shift, absorption would reach 1 per μm at 2.83 eV, which is 0.13 eV above its band gap of 2.70 eV; the spread between polarisations would be 0.10 eV; the index at 589 nm would be 2.59; the Abbe number would be 9.1; a film's efficiency would be 6.1%."]}, "run_times": {"this_property": ["r²SCAN single point, 2 runs (6 atoms): 9 s (80 k-points) and 18 s (252 k-points) on 4 vCPUs (Intel Xeon).", "r²SCAN single point with band energies, 2 runs (6 atoms, 80 k-points): 11 s (bands at 17 k-points) and 20 s (bands at 69 k-points) on 4 vCPUs (Intel Xeon).", "HSE06 single point with band energies (6 atoms, 80 k-points, bands at 4 k-points): 22 s on 16 vCPUs (Intel Xeon).", "r²SCAN+SOC single point with band energies (6 atoms, 80 k-points, with a search for the band edges over many further k-points): 52 s on 16 vCPUs (Intel Xeon).", "r²SCAN+SOC single point with independent-particle optics (6 atoms, 150 k-points, 9,600-point k-mesh for the optics, 62 empty bands): 26 min on 32 vCPUs (Intel Xeon).", "r²SCAN single point with independent-particle optics (6 atoms, 150 k-points, 9,600-point k-mesh for the optics, 31 empty bands): 2.9 min on 16 vCPUs (Intel Xeon).", "r²SCAN single point with independent-particle optics (6 atoms, 150 k-points, 31 empty bands, k·p interpolation between the k-points): 8.8 min on 4 vCPUs (Intel Xeon).", "Together these used 16 vCPU-hours."]}}